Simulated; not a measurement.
{"formula": "C7H4Cu2N6", "space_group": "P2_12_12_1", "property": "relaxed structure and formation energy", "method": {"name": "r²SCAN+rVV10", "program": "dft", "known_error": "On molecular and organic crystals with hydrogen in our tests, none with a Hubbard U, it put 14 formation energies 0.1 eV per atom below their measured enthalpies, and made volumes 5% too small, on average. Its competing phases and elements may have used any of our builds. Put on one zero, their energies agreed within 0.13 meV per atom in nine of ten, but about one magnetic run in fifty ended in another state."}, "notes": ["The hull is built from a list of measured and predicted phases of these elements, in the same method. Most of those were relaxed by a learned potential and then loosely by DFT, which in a few left the potential's cell as it was.", "In our tests the cohesive energies of 22 transition metals missed by 0.4 eV per atom on average, and a compound carries its elements' errors in proportion.", "The formation energy leaves out zero-point energy, which matters with so much hydrogen.", "An organic compound can lie far above the hull and still keep, since its bonds change only over high barriers.", "The groups are judged by their atoms' distances, and leave out bonds to metals.", "A label such as Cu1 counts that element's sites, in the structure's order.", "The formation energy is relative to fcc Cu, graphite, N₂ molecules and H₂ molecules.", "Our list of phases has no other structure of this formula, so none was compared.", "The gap in r²SCAN+rVV10 is typically 20 to 30% too narrow, by our tests."], "caution": "Some of these results are doubtful; see the notes after them.", "values": {"formation_energy_eV_per_atom": 0.152, "energy_above_hull_meV_per_atom": 278, "cohesive_energy_eV_per_atom": 5.13, "band_gap_eV": 1.78, "gap_is_direct": false, "least_direct_gap_eV": 1.81, "density_g_per_cm3": 2.47, "volume_Å3_per_atom": 10.6, "magnetic_order": "none", "covalent_groups_of_non_metals_per_formula_unit": {"C6H4N5": 1, "CN": 1}, "dimensions_of_bonding": 3, "is_polar": false, "nearest_neighbours_Å": {"C–H": 1.08, "C–N": 1.17, "N–N": 1.31, "C–C": 1.38, "Cu–C": 1.83, "Cu–N": 1.86}, "neighbours": {"Cu1": "3 N (1 at 1.86, 1 at 1.93 and 1 at 1.96 Å) [CuN₃ trigonal plane]", "Cu2": "1 C at 1.83 Å and 2 N at 1.97 and 2.03 Å [CuCN₂ trigonal plane]", "C1 and C5": "1 H at 1.08 to 1.09 Å and 2 C at 1.38 to 1.40 Å (C–C–C 119 to 120°)", "C2 and C4": "1 H at 1.08 Å, 1 N at 1.34 to 1.35 Å and 1 C at 1.38 Å (N–C–C 123°)", "C3": "2 N at 1.34 and 1.35 Å and 1 C at 1.45 Å", "C6": "1 N at 1.17 Å and 1 Cu at 1.83 Å (N–C–Cu 175°)", "C7": "3 C (1 at 1.39, 1 at 1.40 and 1 at 1.45 Å)", "N1 and N2": "1 N at 1.33 to 1.35 Å, 1 C at 1.34 to 1.35 Å (N–N–C 105 to 107°) and 1 Cu at 1.93 to 2.03 Å", "N3": "2 C at 1.34 and 1.35 Å (118° apart) and 1 Cu at 1.97 Å", "N4": "2 N at 1.31 and 1.33 Å (109° apart)", "N5": "1 C at 1.17 Å and 1 Cu at 1.86 Å (C–N–Cu 177°)", "N6": "2 N at 1.31 and 1.35 Å (110° apart) and 1 Cu at 1.96 Å", "H1, H2, H3 and H4": "1 C at 1.08 to 1.09 Å"}, "shortest_distances_of_other_pairs_Å": {"Cu–Cu": 3.59}, "lowest_mixture_of_other_formulas": [{"formula": "C3H6N6", "space_group": "P2_1/c", "share_of_atoms": 0.526, "formation_energy_eV_per_atom": -0.23}, {"formula": "C", "share_of_atoms": 0.263}, {"formula": "N2", "space_group": "P4_2/mnm", "share_of_atoms": 0.105, "formation_energy_eV_per_atom": -0.047, "structure_is_from": "the Materials Project"}, {"formula": "Cu", "share_of_atoms": 0.105}], "energy_above_that_mixture_meV_per_atom": 278}, "structure": {"cell": {"a": 4.383, "b": 10.853, "c": 16.941}, "sites": [["Cu", "4a", 0.0308, 0.1314, 0.4648], ["Cu", "4a", 0.0381, 0.6953, 0.6793], ["C", "4a", 0.0493, 0.4829, 0.2854], ["C", "4a", 0.0494, 0.1398, 0.0922], ["C", "4a", 0.0784, 0.6388, 0.8604], ["C", "4a", 0.1473, 0.0816, 0.2203], ["C", "4a", 0.1493, 0.5425, 0.4186], ["C", "4a", 0.1438, 0.0778, 0.882], ["C", "4a", 0.2053, 0.4619, 0.3556], ["N", "4a", 0.0208, 0.2039, 0.7023], ["N", "4a", 0.0626, 0.1787, 0.5742], ["N", "4a", 0.1962, 0.1608, 0.1608], ["N", "4a", 0.2241, 0.2837, 0.6752], ["N", "4a", 0.2318, 1.0014, 0.416], ["N", "4a", 0.2504, 0.2691, 0.5987], ["H", "4a", 0.0771, 0.4236, 0.2343], ["H", "4a", 0.0952, 0.204, 0.0447], ["H", "4a", 0.2393, 0.4686, 0.9754], ["H", "4a", 0.2307, 0.9018, 0.7746]], "relaxed_in": "r²SCAN+rVV10", "before_relaxation": {"source": "a measured one from the Crystallography Open Database", "space_group": "P2_12_12_1", "cell": {"a": 4.535, "b": 10.913, "c": 17.142}, "sites": [["Cu", "4a", 0.0093, 0.1306, 0.4625], ["Cu", "4a", 0.0397, 0.6958, 0.6762], ["C", "4a", 0.0518, 0.4865, 0.2864], ["C", "4a", 0.0534, 0.1394, 0.0917], ["C", "4a", 0.0889, 0.635, 0.861], ["C", "4a", 0.1399, 0.0838, 0.2193], ["C", "4a", 0.1407, 0.5447, 0.4186], ["C", "4a", 0.1592, 0.0783, 0.883], ["C", "4a", 0.2003, 0.4652, 0.3556], ["N", "4a", 0.0097, 0.1987, 0.7015], ["N", "4a", 0.0427, 0.1774, 0.574], ["N", "4a", 0.1911, 0.1624, 0.1591], ["N", "4a", 0.2068, 0.2788, 0.6741], ["N", "4a", 0.2165, 0.9987, 0.4133], ["N", "4a", 0.2274, 0.2672, 0.5988], ["H", "4a", 0.08, 0.437, 0.229], ["H", "4a", 0.0915, 0.1906, 0.0495], ["H", "4a", 0.23, 0.438, 0.971], ["H", "4a", 0.24, 0.896, 0.759]]}}, "measured": ["Measured at an unlisted temperature: a = 4.535 Å, b = 10.913 Å and c = 17.142 Å (Wang et al., CrystEngComm, 2009; COD 7201261). The relaxed volume is 5.0% smaller. In the measured cell, the relaxed fractional coordinates put every atom but H within 0.11 Å of its measured place, and every H within 0.35 Å. A measured place of H is often rough, above all where it was found with X-rays, which hardly see H and put it too near the atom that it is bonded to. One C atom's nearest N in the measured crystal lies at 1.14 Å, and in the relaxed one those two lie 1.17 Å apart. Either the calculation or the measurement may be at fault, since published coordinates are often much less sure than the cell."], "notes_on_the_results": {"notes": ["DFT reaches this structure both by itself and after a learned potential has taken the relaxation's first steps. No distortion of lower symmetry was looked for, except any that an order of spins or orbitals brings, so the crystal may be unstable against one.", "Its volume ends 5% smaller than in the measured structure from which it began.", "No moments survive from a start with parallel spins.", "The band gap is indirect, from the zone-boundary point k = (0.5, 0, 0) to the zone-boundary point k = (0, 0.5, 0.5). The least direct gap lies at a point near k = (0.44, 0, 0). Here k is in the reciprocal axes of the conventional cell."]}, "run_times": {"relaxation_and_ground_state": ["The learned potential PET-MAD, first guess at the structure, which DFT may not use (76 atoms): 41 s on 4 vCPUs (AMD EPYC).", "r²SCAN+rVV10 single point, 3 runs (76 atoms): from 40 s to 43 s (both of those: 16 k-points, spin-polarised) on 16 vCPUs (Intel Xeon), summing to 2.1 min.", "r²SCAN+rVV10 relaxation, 2 runs (76 atoms): 31 s (8 k-points, 10 steps) and 44 s (16 k-points, 14 steps) on 16 vCPUs (AMD EPYC).", "r²SCAN+rVV10 single point with band energies, 3 runs (76 atoms, 16 k-points): from 26 s (bands at 21 k-points) to 56 s (bands at 46 k-points) on 16 vCPUs (AMD EPYC), summing to 1.9 min.", "Together these used 87 vCPU-minutes."]}}